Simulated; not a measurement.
{"material": "amorphous SiO₂/largely crystalline HfO₂ with an oxide layer of 50% Be and 50% Zr", "family": "dipole layers between amorphous silica and largely crystalline hafnia", "design": {"dopant": "Zr", "codopant": "Be", "share": 50}, "added_cations_1e14_per_cm2": {"Be": 3.63, "Zr": 3.63}, "method": "Learned potentials made this structure. NEP89 quenched the two films, and PET-MAD relaxed them, and then, with every mass set to 25 u, melted the middle of the stack at 5000 K, held it at 3200 K for 4.5 ps, cooled it to 1400 K in 9 ps and then to 100 K, and relaxed it. r²SCAN at 500 eV (PAW, Γ point, dipole correction) then relaxed it for up to 12 steps, towards 0.12 eV/Å. Atoms tagged 0 stayed where the potentials put them, and those tagged 2 moved as one body. The undoped stacks' and crystalline oxides' values were calculated beforehand in the DFT code, with the same PAW files. A threshold shift is the vacuum step of a blank, which is the same stack with a layer of HfO₂, less this stack's.", "check_against_measurements": "This method missed its check: for six elements, differences between mean shifts were 0.32 V off, where 0.25 was allowed and predicting no change gives 0.44. That supports a large change's direction, and not its size. The other quantities are unchecked. No measured shift was compared for Be. No measured shift was compared for Zr.", "limits": "There is no silicon channel, gate metal or fixed charge, and the layer was put at the interface by hand. The potentials have no explicit long-range electrostatics. PET-MAD's energies favour large dipoles more than r²SCAN's do, so it probably exaggerates differences between layers. The slab's free faces can set its gap. The melt's height is fixed by an assumed volume for each oxide, which the added thickness mostly repeats.", "note": "This is one small glass. Its step scatters from glass to glass by 0.6 to 1.2 V, depending on the layer, so only the mean of many is a prediction. A state's shares are as the DFT code divides it among the atoms, and another division would give other shares.", "zero_of_the_shifts": "The blank only adds HfO₂ to HfO₂, which should shift nothing, yet its vacuum step lies 0.26 ± 0.05 V from that of the stack with no layer, for an unknown cause. So the zero of these shifts is unsure by about that much, and those from the blank were mostly more negative than the measured ones.", "threshold_shift_of_all_cells_V": {"mean": 0.034, "standard_error": 0.067, "cells": 128, "mean_from_the_stack_with_no_layer": 0.299}, "r2SCAN": {"vacuum_step_hafnia_less_silica_eV": -1.476, "slab_gap_eV": 3.678, "highest_filled_state_shares": {"O": 0.94, "Si": 0.01, "Hf": 0.04, "Be": 0.01, "Zr": 0.01}, "lowest_empty_state_shares": {"O": 0.39, "Si": 0.0, "Hf": 0.5, "Be": 0.0, "Zr": 0.1}, "threshold_shift_V": 0.679, "largest_force_left_eV_per_angstrom": 0.156, "dopants": {"Be": {"effective_coordination_number": 3.3, "oxygen_bond_angstrom": 1.598, "share_of_its_oxygens_on_Si": 0.5, "share_of_its_oxygens_on_Hf": 0.58}, "Zr": {"effective_coordination_number": 4.8, "oxygen_bond_angstrom": 2.055, "share_of_its_oxygens_on_Si": 0.24, "share_of_its_oxygens_on_Hf": 0.65}}, "Si_O_Si_bridges": 44, "oxygens_on_one_Si": 8, "O_O_bonds": 0}, "structure_from_the_learned_potentials": {"cell_angstrom": [10.5, 10.5, 28.0], "elements": "O Si O O Si O O O Si O O O Si Si O O Si O O Si Si Si O O O O O O O Si Si O O Si O Si Si O Si O O O O O O O Si O O Si O Si O Si O Si O O O Si O O O Si O O Si Si O O O O O O Hf O O Hf O Hf O Hf O O Hf O O O O O O Hf O O Hf Hf O O Hf O Hf O O O O O O Hf Hf Hf O Hf O Hf Hf O Hf O O O O Hf O O O Hf Hf O O Hf O O O Hf O O Hf O O O Hf O O O O O Be O O O Zr Zr O O Be Zr O Be O Zr Be O O O", "tags": "11101001111001111000000001101101110011010000100011111010011010010000101122212222121121212211212111112211211111222112112211221221122212111222122111111111111111111111", "positions_angstrom": [[1.046, 9.765, 11.779], [10.388, 10.439, 10.914], [6.006, 6.202, 8.844], [5.727, 4.44, 7.13], [4.323, 9.805, 12.525], [9.86, 3.636, 5.73], [4.069, 10.345, 7.469], [7.409, 8.068, 10.204], [0.172, 4.469, 14.281], [4.635, 2.916, 10.955], [5.482, 7.667, 17.292], [3.89, 1.062, 5.126], [5.192, 7.603, 5.914], [6.031, 2.594, 10.196], [0.664, 5.61, 10.204], [3.152, 5.882, 9.037], [1.619, 6.451, 9.159], [2.062, 2.992, 5.479], [9.553, 6.292, 5.888], [6.739, 4.906, 8.288], [4.602, 10.347, 5.924], [10.162, 10.208, 6.356], [0.714, 2.523, 7.667], [4.682, 3.587, 5.042], [3.867, 2.398, 7.385], [9.229, 0.725, 11.712], [9.065, 4.583, 14.416], [0.279, 1.008, 5.559], [8.939, 2.114, 9.297], [8.485, 8.651, 9.182], [3.622, 2.554, 5.765], [1.798, 7.923, 9.895], [0.817, 5.625, 15.222], [5.97, 8.072, 10.94], [6.201, 0.14, 6.091], [4.479, 6.776, 8.758], [1.824, 8.374, 11.491], [0.625, 1.066, 9.992], [4.22, 1.172, 8.411], [3.18, 1.195, 9.643], [7.399, 4.626, 5.154], [4.439, 8.884, 5.216], [8.222, 4.952, 7.601], [5.248, 6.187, 5.12], [5.692, 1.457, 9.057], [1.017, 6.368, 7.596], [5.783, 4.693, 5.538], [9.318, 7.638, 8.224], [9.053, 6.095, 11.966], [0.118, 5.968, 11.724], [2.084, 2.717, 11.694], [3.334, 1.924, 11.109], [0.775, 2.949, 14.55], [8.778, 4.847, 6.055], [5.664, 9.503, 11.658], [7.301, 9.563, 6.594], [8.658, 9.953, 5.815], [0.699, 4.738, 12.724], [4.667, 9.873, 14.099], [10.303, 7.266, 6.98], [7.175, 2.164, 11.255], [10.142, 0.188, 7.91], [4.367, 7.405, 7.285], [8.764, 2.12, 10.965], [7.586, 9.566, 8.196], [0.325, 8.695, 6.326], [10.347, 1.604, 8.678], [0.586, 2.57, 6.051], [6.705, 3.878, 9.503], [6.732, 8.081, 6.192], [9.64, 9.287, 10.09], [4.685, 7.885, 9.931], [8.825, 9.347, 20.943], [5.325, 6.624, 21.143], [1.826, 8.098, 22.528], [7.13, 5.216, 19.241], [3.567, 1.702, 22.952], [0.072, 0.262, 21.422], [5.318, 4.094, 20.946], [0.072, 5.51, 21.429], [6.974, 0.358, 15.436], [5.328, 8.097, 22.533], [3.565, 5.318, 19.303], [7.984, 7.884, 14.239], [7.073, 0.26, 21.429], [3.658, 8.061, 18.997], [7.071, 1.7, 22.957], [6.091, 4.687, 13.533], [0.075, 9.393, 22.895], [1.823, 6.623, 21.14], [9.758, 3.23, 11.502], [8.953, 3.622, 18.767], [1.822, 1.374, 21.136], [1.446, 2.539, 17.252], [8.819, 2.846, 22.533], [1.834, 8.939, 18.784], [3.286, 0.054, 19.345], [3.736, 0.764, 12.166], [5.116, 4.547, 15.17], [8.67, 10.09, 17.24], [1.82, 2.846, 22.53], [7.078, 9.393, 22.906], [5.241, 5.009, 17.371], [8.876, 7.542, 17.066], [3.575, 6.954, 22.952], [8.952, 2.242, 17.297], [3.411, 2.736, 18.957], [5.186, 3.758, 18.926], [0.154, 6.462, 17.368], [3.698, 6.574, 17.512], [0.072, 1.699, 22.953], [3.573, 5.51, 21.427], [8.824, 6.624, 21.142], [1.723, 1.313, 18.821], [1.83, 4.108, 18.789], [8.822, 1.377, 21.14], [7.091, 6.423, 17.602], [2.078, 5.186, 17.178], [3.577, 9.396, 22.904], [0.076, 6.951, 22.957], [0.25, 2.763, 19.377], [8.879, 8.995, 18.865], [5.33, 9.344, 20.947], [5.323, 1.373, 21.143], [6.887, 2.718, 18.721], [8.826, 8.097, 22.53], [7.072, 5.509, 21.431], [0.103, 5.298, 19.102], [0.077, 7.878, 18.959], [3.572, 0.26, 21.426], [7.063, 4.142, 22.907], [1.829, 9.345, 20.943], [1.631, 10.406, 17.282], [5.319, 2.848, 22.532], [7.158, 7.98, 19.048], [0.207, 10.47, 19.355], [5.401, 9.152, 18.78], [8.814, 4.096, 20.949], [7.077, 6.95, 22.958], [1.82, 4.095, 20.946], [4.796, 0.745, 15.489], [0.065, 4.142, 22.903], [3.568, 4.145, 22.904], [5.202, 0.08, 17.332], [5.449, 2.605, 15.831], [8.993, 4.956, 17.171], [2.395, 2.792, 14.472], [3.147, 4.042, 14.723], [1.854, 7.631, 17.202], [0.994, 7.22, 12.258], [7.473, 6.146, 13.263], [7.304, 1.13, 17.415], [3.258, 8.613, 12.18], [6.129, 6.95, 12.077], [2.444, 5.308, 15.45], [8.437, 9.463, 15.26], [7.103, 0.022, 19.242], [8.371, 4.856, 15.736], [7.048, 5.629, 15.667], [0.908, 1.142, 15.81], [0.728, 3.34, 11.811], [2.781, 1.355, 15.012], [10.119, 10.425, 14.899], [3.788, 6.2, 15.54]]}, "structure_after_r2SCAN": {"cell_angstrom": [10.5, 10.5, 28.0], "elements": "O Si O O Si O O O Si O O O Si Si O O Si O O Si Si Si O O O O O O O Si Si O O Si O Si Si O Si O O O O O O O Si O O Si O Si O Si O Si O O O Si O O O Si O O Si Si O O O O O O Hf O O Hf O Hf O Hf O O Hf O O O O O O Hf O O Hf Hf O O Hf O Hf O O O O O O Hf Hf Hf O Hf O Hf Hf O Hf O O O O Hf O O O Hf Hf O O Hf O O O Hf O O Hf O O O Hf O O O O O Be O O O Zr Zr O O Be Zr O Be O Zr Be O O O", "tags": "11101001111001111000000001101101110011010000100011111010011010010000101122212222121121212211212111112211211111222112112211221221122212111222122111111111111111111111", "positions_angstrom": [[1.107, 9.749, 11.726], [10.417, 10.408, 10.894], [6.008, 6.201, 8.839], [5.727, 4.44, 7.13], [4.388, 9.608, 12.531], [9.86, 3.636, 5.73], [4.069, 10.345, 7.469], [7.452, 8.005, 10.189], [0.254, 4.388, 14.137], [4.675, 2.868, 11.017], [5.574, 7.535, 17.081], [3.89, 1.062, 5.126], [5.192, 7.603, 5.914], [6.058, 2.58, 10.209], [0.698, 5.56, 10.126], [3.174, 5.85, 9.018], [1.647, 6.43, 9.121], [2.062, 2.992, 5.479], [9.553, 6.292, 5.888], [6.739, 4.906, 8.288], [4.602, 10.347, 5.924], [10.162, 10.208, 6.356], [0.714, 2.523, 7.667], [4.682, 3.587, 5.042], [3.867, 2.398, 7.385], [9.231, 0.648, 11.713], [9.152, 4.495, 14.238], [0.279, 1.008, 5.559], [8.945, 2.099, 9.315], [8.491, 8.644, 9.173], [3.622, 2.554, 5.765], [1.815, 7.902, 9.846], [0.921, 5.513, 15.077], [6.019, 7.943, 10.923], [6.201, 0.14, 6.091], [4.479, 6.776, 8.758], [1.83, 8.326, 11.444], [0.637, 1.072, 9.997], [4.22, 1.172, 8.411], [3.19, 1.223, 9.673], [7.399, 4.626, 5.154], [4.439, 8.884, 5.216], [8.222, 4.952, 7.601], [5.248, 6.187, 5.12], [5.69, 1.448, 9.071], [1.017, 6.368, 7.596], [5.783, 4.693, 5.538], [9.318, 7.638, 8.224], [9.071, 5.985, 11.855], [0.135, 5.908, 11.627], [2.23, 2.524, 12.038], [3.441, 1.809, 11.184], [0.844, 2.861, 14.27], [8.778, 4.847, 6.055], [5.759, 9.337, 11.718], [7.301, 9.563, 6.594], [8.658, 9.953, 5.815], [0.805, 4.709, 12.592], [4.673, 9.604, 14.108], [10.303, 7.266, 6.98], [7.21, 2.147, 11.26], [10.142, 0.188, 7.91], [4.367, 7.405, 7.285], [8.799, 2.07, 10.985], [7.586, 9.566, 8.196], [0.325, 8.695, 6.326], [10.347, 1.604, 8.678], [0.586, 2.57, 6.051], [6.692, 3.871, 9.502], [6.732, 8.081, 6.192], [9.661, 9.271, 10.071], [4.709, 7.875, 9.927], [8.94, 9.158, 20.69], [5.441, 6.435, 20.889], [1.941, 7.909, 22.275], [7.235, 5.035, 19.019], [3.682, 1.513, 22.699], [0.187, 0.073, 21.169], [5.434, 3.906, 20.692], [0.187, 5.322, 21.176], [6.96, 0.49, 15.048], [5.443, 7.908, 22.279], [3.686, 5.143, 19.068], [8.056, 7.861, 14.06], [7.188, 0.071, 21.176], [3.757, 7.898, 18.78], [7.186, 1.511, 22.704], [6.23, 4.479, 13.415], [0.191, 9.204, 22.642], [1.938, 6.434, 20.887], [9.87, 3.106, 11.521], [9.063, 3.404, 18.543], [1.937, 1.185, 20.883], [1.588, 2.392, 17.003], [8.935, 2.658, 22.28], [1.934, 8.781, 18.53], [3.414, -0.116, 19.092], [3.928, 0.605, 12.128], [5.18, 4.389, 15.019], [8.503, 9.792, 16.792], [1.935, 2.657, 22.276], [7.194, 9.204, 22.652], [5.371, 4.911, 17.166], [8.976, 7.266, 17.029], [3.69, 6.765, 22.699], [9.053, 1.98, 17.108], [3.537, 2.563, 18.728], [5.298, 3.579, 18.654], [0.25, 6.294, 17.2], [3.803, 6.427, 17.3], [0.187, 1.51, 22.7], [3.688, 5.322, 21.174], [8.94, 6.435, 20.888], [1.842, 1.143, 18.558], [1.963, 3.933, 18.545], [8.937, 1.188, 20.886], [7.169, 6.292, 17.43], [2.268, 4.975, 16.93], [3.693, 9.207, 22.65], [0.192, 6.762, 22.703], [0.375, 2.588, 19.121], [8.942, 8.852, 18.547], [5.446, 9.156, 20.694], [5.438, 1.184, 20.89], [7.015, 2.543, 18.538], [8.942, 7.908, 22.276], [7.188, 5.32, 21.177], [0.259, 5.136, 18.894], [0.183, 7.758, 18.739], [3.688, 0.071, 21.173], [7.178, 3.953, 22.653], [1.944, 9.156, 20.689], [1.782, 10.274, 17.002], [5.435, 2.659, 22.278], [7.238, 7.831, 18.867], [0.313, 10.311, 19.075], [5.489, 9.0, 18.543], [8.929, 3.908, 20.695], [7.192, 6.761, 22.704], [1.935, 3.906, 20.693], [4.858, 0.654, 15.306], [0.18, 3.953, 22.649], [3.684, 3.956, 22.65], [5.299, -0.08, 17.079], [5.504, 2.514, 15.912], [9.139, 4.705, 16.954], [2.505, 2.681, 13.847], [3.254, 3.893, 14.431], [1.96, 7.442, 16.995], [0.929, 7.208, 12.176], [7.53, 6.033, 13.203], [7.332, 1.024, 17.156], [3.267, 8.495, 12.136], [6.146, 6.765, 11.997], [2.573, 5.125, 15.252], [8.447, 9.629, 14.75], [7.235, -0.138, 18.971], [8.468, 4.722, 15.567], [7.177, 5.542, 15.476], [1.117, 1.069, 15.515], [0.814, 3.206, 11.912], [2.917, 1.287, 14.64], [10.227, 10.451, 14.626], [3.907, 6.045, 15.321]]}, "run_times": ["melt and quench of 2 cells with the learned potential PET-MAD, 64 runs (164 atoms): 2,131 to 5,766 s each on 4 vCPUs (AMD EPYC, Intel Xeon).", "r²SCAN relaxation, 128 runs (164 atoms): 101 to 643 s each on 16 vCPUs (AMD EPYC, Intel Xeon).", "HSE06 single point, 4 runs (164 atoms): 531 to 794 s each on 16 vCPUs (AMD EPYC, Intel Xeon)."]}